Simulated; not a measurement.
{"subject": "Segregation of C in place of Si to the coincidence interface of Si-terminated CoSi2(111) with N-terminated WC-type TaN(0001)", "series": ["Guests in place of Si at the coincidence interface of Si-terminated CoSi2(111) with N-terminated WC-type TaN(0001), in which the guest changes", "C in place of Si at the interfaces of CoSi2 (fluorite), in which the other material or the faces that meet changes"], "method": "Plane-wave PAW r²SCAN, at a cutoff of 510 eV, with no spin–orbit coupling, zero-point energy or entropy. The periodic cell has 189 sites and one guest for every 0.86 nm² of the interface, 9.9 Å from its images. Its size is fixed, and its second interface, whose atoms are held, is 15.2 Å away across the CoSi2. The learned potential PET-MAD proposed forms at the interface from 83 starts. r²SCAN relaxed 10 of those forms, mostly the likeliest to be lowest. The perfect crystal, in a cell of 96 sites, was searched likewise. Throughout, the perfect crystal included, the guest replaces one Si atom. It may prefer another sort of site, which isn't compared here. A guest beside a vacancy wasn't tried, and a large one may lie lower there. Nor was it tried on the sites of the TaN or inside that, where it may lie lower. Relaxations ran to 0.015 eV/Å, looser than the program's default, on 4 k-points with a Gaussian smearing of 0.25 eV. Each energy is a single point on 28 k-points, at a smearing of 0.15 eV, with a search for lower electronic states, extrapolated to no smearing. In those the program solves a few k-points and interpolates to the rest, which isn't its default, and the search's trials take a coarser mesh. The other cells' meshes are about as dense. The other methods are such single points on r²SCAN's lowest structures, scaled to their own volume of CoSi2: PBEsol (480 eV, lengths × 0.9993) and RPBE (480 eV, lengths × 1.0144). Neighbours are an element's atoms up to 1.25 times as far as its nearest. A segregation energy is a form's energy less that of the guest's lowest form in the perfect crystal, so a negative one means that the interface binds it. Whether the guest would dissolve or precipitate isn't tested.", "known_errors": "In our tests on 6 cases at interfaces, twice the area moved the lowest segregation energy by 0.04 eV on average (8% of the mean size, and at most 0.11 eV), and the change in the work of separation by 0.07 eV on average (8% of the mean size, and at most 0.18 eV). Harder searches on other potentials found a form over 0.05 eV lower, in the bulk or at the interface, in none of 20 random cases, and on the faces in 4 of 20. None of those tests had a compound wire or SiO2. ", "lab_check": "Too few measurements could be compared to pass or fail our segregation energies at interfaces. Against the only one, a loosely measured enthalpy at Al's interface with Al₂O₃, r²SCAN bound the guest too weakly, by 57% of the measured size.", "clean_interface": {"method": "r²SCAN", "surface_cells_of_wire_and_partner": [7, 12], "angle_between_their_shortest_lattice_vectors_deg": 10.9, "wire_strain_percent": 0, "partner_principal_strains_percent": [-2.2, -2.2], "wire_thickness_A": 15.2, "partner_thickness_A": 9.9, "wire_atoms_in_a_full_layer": 21, "wire_atoms_added_at_the_interface": 0, "wires_outer_layers": [{"atoms": 21, "spacing_from_the_partners_first_layer_A": 2.14}], "pairs_across_the_interface": {"Co-N": {"shortest_A": 2.03, "within_2.36_A": {"pairs_per_nm2": 7.0, "mean_A": 2.12}}, "Co-Ta": {"shortest_A": 3.08, "within_3.55_A": {"pairs_per_nm2": 3.5, "mean_A": 3.29}}, "Si-N": {"shortest_A": 1.7, "within_2.18_A": {"pairs_per_nm2": 14.0, "mean_A": 1.8}}, "Si-Ta": {"shortest_A": 2.53, "within_3.37_A": {"pairs_per_nm2": 12.8, "mean_A": 3.0}}}, "a_layer_of_the_wire": "It has 3 planes, over which its values are means. The outermost plane is 1.38 Å from the partner's first layer.", "work_of_parting_one_layer_within_the_wire_J_m2": 3.07, "found_by": "learned potentials' searches over translations and the number of the wire's formula units, with the lowest forms relaxed in r²SCAN. The orientation and termination were chosen, and the interface was kept sharp."}, "in_the_perfect_crystal": [{"form": "in place of Si", "r²SCAN": {"site_without_the_guest": {"neighbours": "4 Co at a mean 2.30 Å and 6 Si at a mean 2.66 Å", "Voronoi_volume_A3": 13.5}, "guest_off_that_site_A": 0.5, "guest_to_neighbours_A": {"Co": [1.9, 1.95, 1.96, 1.96], "Si": [2.38, 2.38, 2.39]}, "guest_Voronoi_volume_A3": 10.0, "largest_move_of_the_host_A": 0.6, "guest_Bader_charge_e": -0.94}}], "at_the_interface": [{"form": "in place of Si, 2.3 Å from the plane", "such_places_per_nm2": 1.17, "r²SCAN": {"site_without_the_guest": {"neighbours": "4 Co at a mean 2.29 Å, 5 Si at a mean 2.57 Å and 2 N at a mean 3.20 Å", "Voronoi_volume_A3": 12.5}, "guest_off_that_site_A": 0.71, "guest_to_neighbours_A": {"Co": [1.87, 1.93, 1.93, 1.99], "Si": [2.09, 2.1]}, "guest_Voronoi_volume_A3": 9.1, "largest_move_of_the_host_A": 1.17, "guest_Bader_charge_e": -1.36, "segregation_energy_eV": -1.17}}, {"form": "in place of Si, 0.9 Å from the plane", "such_places_per_nm2": 1.17, "r²SCAN": {"site_without_the_guest": {"neighbours": "1 N at a mean 1.71 Å and 3 Co at a mean 2.29 Å", "Voronoi_volume_A3": 11.7}, "guest_off_that_site_A": 0.39, "guest_to_neighbours_A": {"N": [1.35]}, "guest_Voronoi_volume_A3": 8.3, "largest_move_of_the_host_A": 0.66, "guest_Bader_charge_e": -0.12, "segregation_energy_eV": -1.11}}, {"form": "in place of Si, 2.3 Å from the plane", "such_places_per_nm2": 1.17, "r²SCAN": {"site_without_the_guest": {"neighbours": "4 Co at a mean 2.32 Å, 6 Si at a mean 2.66 Å and 1 N at a mean 3.02 Å", "Voronoi_volume_A3": 13.2}, "guest_off_that_site_A": 0.9, "guest_to_neighbours_A": {"Co": [1.86, 1.9, 1.92, 2.02], "Si": [2.0, 2.37]}, "guest_Voronoi_volume_A3": 9.3, "largest_move_of_the_host_A": 1.32, "guest_Bader_charge_e": -1.28, "segregation_energy_eV": -1.07}}, {"form": "in place of Si, 0.9 Å from the plane", "such_places_per_nm2": 1.17, "r²SCAN": {"site_without_the_guest": {"neighbours": "1 N at a mean 1.72 Å and 3 Co at a mean 2.30 Å", "Voronoi_volume_A3": 11.5}, "guest_off_that_site_A": 0.41, "guest_to_neighbours_A": {"N": [1.35]}, "guest_Voronoi_volume_A3": 8.1, "largest_move_of_the_host_A": 0.68, "guest_Bader_charge_e": -0.09, "segregation_energy_eV": -1.06}}, {"form": "in place of Si, 0.9 Å from the plane", "such_places_per_nm2": 1.17, "r²SCAN": {"site_without_the_guest": {"neighbours": "1 N at a mean 1.70 Å and 3 Co at a mean 2.29 Å", "Voronoi_volume_A3": 12.0}, "guest_off_that_site_A": 0.39, "guest_to_neighbours_A": {"N": [1.32]}, "guest_Voronoi_volume_A3": 9.4, "largest_move_of_the_host_A": 0.64, "guest_Bader_charge_e": 0.13, "segregation_energy_eV": -1.03}}, {"form": "in place of Si, 0.7 Å from the plane (the tightest site)", "such_places_per_nm2": 1.17, "r²SCAN": {"site_without_the_guest": {"neighbours": "3 N at a mean 1.81 Å and 2 Co at a mean 2.28 Å", "Voronoi_volume_A3": 9.5}, "guest_off_that_site_A": 1.3, "guest_to_neighbours_A": {"N": [1.32]}, "guest_Voronoi_volume_A3": 9.4, "largest_move_of_the_host_A": 0.84, "guest_Bader_charge_e": 0.01, "segregation_energy_eV": -1.03}}, {"form": "in place of Si, 2.6 Å from the plane (the roomiest site)", "such_places_per_nm2": 1.17, "r²SCAN": {"site_without_the_guest": {"neighbours": "4 Co at a mean 2.36 Å, 6 Si at a mean 2.74 Å and 3 N at a mean 3.32 Å", "Voronoi_volume_A3": 13.8}, "guest_off_that_site_A": 0.73, "guest_to_neighbours_A": {"Co": [1.83, 1.85, 1.88, 1.88], "Si": [2.22, 2.31]}, "guest_Voronoi_volume_A3": 8.9, "largest_move_of_the_host_A": 1.34, "guest_Bader_charge_e": -0.98, "segregation_energy_eV": -0.66}}], "lowest_form": {"segregation_energy_eV": {"r²SCAN": -1.17, "PBEsol": -0.98, "RPBE": -1.0}, "agreement": "The methods agree on the sign. In r²SCAN, PBEsol and RPBE the interface binds the guest. They span 0.19 eV, or 16% of the largest."}, "cohesion": {"method": "The cell is parted between its two materials by 13 Å of vacuum, with a dipole correction, and relaxed. The change in the work of separation is the guest's energy on the faces less that in its lowest form at the interface (Rice and Wang's measure), so a positive one strengthens it and a negative one embrittles it. This is ideal brittle parting, with no plasticity, and it matters only as far as the guest gathers there. r²SCAN relaxed 7 of the potential's forms on the faces. The two materials stay joined at the cell's second interface.", "lab_check": "This sort missed its lab check, of the sign of a guest's effect on adhesion. With the guest in the lowest form that counted on either face, r²SCAN (in some cases r²SCAN+rVV10) had the right sign in 12 of 13 cases where it lowers a measured adhesion, and in 6 of 11 where it raises one (3 of 11 before we found values on oxides' faces unsound, and stopped counting them). With the guest kept on the wire's face those were 9 of 13 and 9 of 11. Most of the measurements are loose, and a bare face can be far more reactive than a real one.", "doubts": ["Some of these results are doubtful; see the notes after them."], "with_the_guest_on_the_face_of_the_wire": {"form": "in place of Si, 1.6 Å beneath the outermost plane of the face of CoSi2", "r²SCAN": {"site_without_the_guest": {"neighbours": "4 Co at a mean 2.30 Å and 6 Si at a mean 2.62 Å", "Voronoi_volume_A3": 13.2}, "guest_off_that_site_A": 0.7, "guest_to_neighbours_A": {"Co": [1.86, 1.87, 1.91, 1.92], "Si": [2.13, 2.27]}, "guest_Voronoi_volume_A3": 9.0, "largest_move_of_the_host_A": 1.06, "guest_Bader_charge_e": -1.12, "change_in_work_function_eV": -0.26, "segregation_energy_eV": -0.91}, "change_in_work_of_separation_eV_per_guest": {"r²SCAN": 0.25, "PBEsol": 0.23, "RPBE": 0.23}, "at_this_coverage": {"r²SCAN": {"J_m2": 0.05, "percent_of_the_clean_work": 1.5}}, "agreement": "The methods agree on the sign. In r²SCAN, PBEsol and RPBE it raises the work of this parting, which may not be the easiest. They span 0.02 eV, or 8% of the largest."}, "with_the_guest_on_the_face_of_the_other_material": "No form there counted, so there's no value, though that parting may be the easier one.", "notes_on_the_results": {"doubts": ["The clean CoSi2 parts more easily within itself, so this isn't where the joint would break, and its own atoms may also gain by staying on the other face.", "So its faces are metastable, and the value of a guest that disturbs them is unsure by up to about 1.6 eV."]}}, "structure": {"about": "The lowest form at the interface, relaxed in r²SCAN, in Å, from the guest outwards. The interface is normal to z.", "cell": [[9.396, 3.255, 0.0], [-7.517, 6.51, 0.0], [-0.775, 0.227, 25.058]], "atoms": "C 0.00 0.00 0.00; Co -1.70 -0.60 0.48; Co -0.70 1.78 0.26; Co 1.18 -1.19 0.97; Co -0.63 0.17 -1.88; Si 1.19 1.08 1.34; Si 1.26 -1.01 -1.34; Si -0.72 -2.30 1.74; Si -0.65 2.44 -1.79; Si -2.59 -0.97 -1.54; Si -2.60 1.24 1.41; Si 3.21 -0.29 0.29; N 0.61 1.18 2.97; N -1.33 -1.07 2.89; Si 1.23 3.17 -0.15; Si 1.24 1.16 -3.00; Si 1.13 -3.28 0.01; Si -0.66 -2.00 -2.96; N 1.53 -1.56 2.91; Co 3.13 0.14 -2.00; Co 3.17 1.94 0.36; Si -2.44 -3.11 0.09; Co 1.20 -3.10 -2.23; Si -2.51 1.24 -3.03; Si -0.56 3.89 1.33; N -2.31 1.67 3.03; Si -2.64 3.32 0.09; Ta 0.22 -0.46 4.24; Si 2.80 -2.52 2.02; Si 3.11 2.40 -1.76; Si -4.35 -0.01 0.02; Co 1.22 3.42 -2.41; Si -0.64 0.15 -4.44; Si -0.68 -4.25 -1.49; Co -2.56 -3.11 -2.19; Co -0.68 -4.46 0.80; N -0.45 -3.65 2.86; N 3.40 0.70 3.11; Si 3.08 -2.00 -2.99; Co -2.60 3.42 -2.19; Ta -0.72 2.24 4.28; N -0.44 3.84 3.02; Co -4.37 0.15 -2.30; Ta -2.60 0.04 4.27; Ta 2.10 1.76 4.30; Co -4.64 2.07 0.90; N 2.45 3.42 3.01; N -4.21 -0.56 3.03; Si -4.47 2.26 -1.43; Si 4.69 1.26 1.99; Si 5.04 -0.97 -1.31; Ta -1.73 -2.64 4.27; Ta 3.03 -0.94 4.33; Ta 1.13 -3.16 4.26; Si 3.12 0.14 -4.45; Co 5.26 -1.04 1.18; N 4.20 -2.04 2.93; Co 1.24 1.20 -5.28; Co -0.65 -1.99 -5.23; Si 1.25 -3.10 -4.54; N 0.52 1.18 5.76; Si 1.27 3.42 -4.66; Si 4.98 1.19 -3.02; Co -2.48 1.25 -5.31; N -1.36 -1.00 5.76; Si -2.53 -3.11 -4.53; N 1.45 -1.52 5.76; Si -2.53 3.42 -4.53; Ta -3.52 2.80 4.31; Si 1.24 -0.95 -6.05; Ta 1.14 4.47 4.25; N -5.05 2.38 2.90; Si -4.39 0.17 -4.59; N -2.29 1.71 5.77; Co 3.12 -2.00 -5.29; Si -0.61 2.31 -6.15; Si -2.54 -0.94 -6.03; Si -6.45 0.65 1.42; N 5.98 0.13 2.91; Ta 4.90 1.18 4.46; N 3.33 0.65 5.84; N -0.43 -3.69 5.74; Ta -5.39 0.67 4.28; N -0.43 3.89 5.74; N 2.41 3.38 5.75; Si -6.26 1.28 -3.08; N -4.17 -0.43 5.81; Ta 0.20 -0.44 7.20; Si 3.12 2.32 -6.11; Ta 5.81 -1.52 4.25; Co 4.97 1.22 -5.29; Si -0.64 -4.17 -6.06; N 4.27 -2.06 5.78; Ta -0.74 2.26 7.21; Ta -2.61 0.10 7.22; Ta 2.07 1.74 7.22; Si 6.82 -1.97 -3.07; Si 1.30 1.25 -7.59; Si -0.62 -2.07 -7.53; Ta -1.67 -2.61 7.21; Si -4.36 2.34 -6.12; Ta 3.02 -0.98 7.23; Ta 1.14 -3.15 7.17; Si 5.00 -0.93 -6.08; N -5.11 2.28 5.75; Si -2.52 1.28 -7.60; Co -6.24 1.26 -5.37; N 6.16 0.07 5.80; Si 3.18 -2.02 -7.60; Co 1.30 -0.96 -8.35; Ta -3.55 2.81 7.20; Ta 1.14 4.44 7.18; Co -2.54 -0.95 -8.31; N 0.51 1.20 8.67; Si -0.64 0.07 -8.79; N -1.36 -1.00 8.66; Ta 4.91 1.18 7.26; Co -0.59 2.31 -8.54; N 1.46 -1.50 8.63; Co 6.87 -2.04 -5.35; Ta -5.43 0.65 7.19; N -2.32 1.72 8.66; Si 4.98 1.23 -7.58; N 3.33 0.66 8.68; Co 3.15 2.35 -8.45; N -0.42 -3.70 8.61; Co -0.63 -4.20 -8.37; Ta 5.84 -1.54 7.20; N -0.43 3.89 8.63; N 2.38 3.37 8.62; N -4.18 -0.45 8.65; Si 3.18 0.17 -9.14; Si 1.24 -3.12 -9.20; Co -4.36 2.35 -8.47; Co 5.05 -0.94 -8.38; N 4.27 -2.08 8.65; Si -6.24 1.26 -7.65; Si 1.32 3.42 -9.26; Si -2.48 -3.07 -9.15; Ta 0.21 -0.43 10.14; Si -4.35 0.18 -9.21; Si -2.50 3.46 -9.25; N -5.12 2.27 8.60; Ta -0.78 2.27 10.15; Si 6.90 -2.05 -7.63; Ta -2.64 0.05 10.15; Ta 2.08 1.78 10.16; Ta 1.16 -3.12 10.03; Ta -1.65 -2.66 10.15; N 6.17 0.09 8.66; Ta 3.06 -0.95 10.15; Si 1.34 -0.91 -10.61; Si -2.42 -0.91 -10.58; Co -0.51 0.40 -10.90; Ta 1.10 4.45 10.10; Ta -3.59 2.81 10.14; Si -0.59 2.65 -10.79; Ta 4.91 1.16 10.15; Si -0.69 -4.21 -10.59; Ta -5.43 0.61 10.05; N 0.50 1.21 11.41; Si 3.23 2.43 -10.77; N -1.35 -1.01 11.40; N 1.50 -1.53 11.37; Ta 5.84 -1.53 10.07; N -2.38 1.66 11.41; Si 5.12 -0.81 -10.62; Co 3.28 0.18 -11.41; Si -4.38 2.40 -10.78; Co 1.02 -3.19 -11.51; N 3.33 0.71 11.55; N -0.28 -3.70 11.47; Si 1.29 1.24 -11.96; Si -0.58 -1.61 -11.99; N -0.44 3.93 11.50; Co -2.41 -3.04 -11.55; Co -4.15 0.22 -11.51; Co 1.29 3.55 -11.69; N -4.30 -0.46 11.51; Si -2.22 1.35 -12.04; N 4.34 -2.08 11.48; Si 2.91 -1.94 -12.11; N -5.21 2.23 11.31; Co 4.95 -2.85 -11.64; N 6.18 0.02 11.52; N -7.02 0.22 11.42; Si 5.15 1.36 -12.33; Si -6.59 1.71 12.30; Si 6.78 -1.84 -12.48"}, "run_times": ["relaxations with the learned potential PET-MAD, which propose the guest's sites, 3 runs (96 to 189 atoms): 161 to 984 s each on 16 vCPUs (AMD EPYC, Intel Xeon).", "r²SCAN relaxation, 28 runs (96 to 189 atoms): 70 to 2,626 s each on 8 vCPUs (AMD EPYC, Intel Xeon).", "r²SCAN single point, with a search for lower electronic states, in the DFT code, 2 runs (96 atoms): 477 to 619 s each on 8 vCPUs (AMD EPYC).", "PBEsol stresses of the perfect crystal, for its lattice, in the DFT code (3 atoms): 6 s on 16 vCPUs (AMD EPYC).", "PBEsol single point, with a search for lower electronic states, in the DFT code, 2 runs (96 atoms): 275 to 382 s each on 8 vCPUs (AMD EPYC, Intel Xeon).", "RPBE stresses of the perfect crystal, for its lattice, in the DFT code (3 atoms): 6 s on 16 vCPUs (AMD EPYC).", "RPBE single point, with a search for lower electronic states, in the DFT code, 2 runs (96 atoms): 225 to 265 s each on 8 vCPUs (AMD EPYC, Intel Xeon).", "r²SCAN single point, with a search for lower electronic states, in the DFT code (189 atoms): 3,521 s on 16 vCPUs (Intel Xeon).", "r²SCAN single point, with a search for lower electronic states, in the DFT code, 9 runs (189 atoms): 73 to 289 s each on one H100.", "PBEsol single point, with a search for lower electronic states, in the DFT code, 2 runs (189 atoms): 29 to 57 s each on one H100.", "PBEsol single point, with a search for lower electronic states, in the DFT code, 2 runs (189 atoms): 30 to 63 s each on one H200.", "RPBE single point, with a search for lower electronic states, in the DFT code, 2 runs (189 atoms): 44 to 91 s each on one H100.", "RPBE single point, with a search for lower electronic states, in the DFT code, 2 runs (189 atoms): 41 to 115 s each on one H200.", "r²SCAN relaxation (189 atoms): 17 s on one H200.", "r²SCAN relaxation, 13 runs (189 atoms): 17 to 36 s each on one H100.", "r²SCAN single point, with a search for lower electronic states, in the DFT code (189 atoms): 285 s on one H200."]}